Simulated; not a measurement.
{"formula": "Cs4CdZnPb2", "space_group": "C2/m", "property": "relaxed structure and formation energy", "method": {"name": "r²SCAN", "program": "our DFT code", "known_error": "On alloys and other crystals with few anions or none in our tests, it missed measured formation enthalpies by 0.05 eV per atom and volumes by 1.5% on average. Its competing phases and elements may have used any of our builds. Put on one zero, their energies agreed within 0.13 meV per atom in nine of ten, but about one magnetic run in fifty ended in another state."}, "notes": ["A learned potential took the relaxation's first steps, and DFT finished it. No distortion of lower symmetry was looked for, except any that an order of spins or orbitals brings, so the crystal may be unstable against one.", "The values with spin–orbit coupling rest on a further run, with no atom moved. All the others leave it out. In our tests on six compounds, our DFT code and VASP differed by 0.01 eV per atom on average in the coupling's effect on the formation energy.", "The hull is built from a list of measured and predicted phases of these elements, in the same method. Most of those were relaxed by a learned potential and then loosely by DFT, which in a few left the potential's cell as it was.", "Without spin–orbit coupling, which lowers free atoms of Tl, Pb, Bi and Po, the cohesive energy is too high.", "Our list of phases has no other structure of this formula, so none was compared."], "caution": "Some of these results are doubtful; see the notes after them.", "structure": {"cell": {"a": 8.584, "b": 12.17, "c": 7.157, "beta": 90.65}, "sites": [["Cs", "8j", 0.1568, 0.3335, 0.7496], ["Cd", "2a", 0, 0, 0], ["Zn", "2c", 0, 0, 0.5], ["Pb", "4i", 0.2424, 0, 0.7364]], "relaxed_in": "r²SCAN", "before_relaxation": {"source": "a calculated one from the Open Quantum Materials Database", "space_group": "C2/m", "cell": {"a": 8.729, "b": 12.135, "c": 7.177, "beta": 90.62}, "sites": [["Cs", "8j", 0.1509, 0.3307, 0.7498], ["Cd", "2a", 0, 0, 0], ["Zn", "2c", 0, 0, 0.5], ["Pb", "4i", 0.2456, 0, 0.7367]]}}, "values": {"formation_energy_eV_per_atom": -0.255, "energy_above_hull_meV_per_atom": 2, "cohesive_energy_eV_per_atom": 1.62, "band_gap_eV": 0.63, "gap_is_direct": true, "least_direct_gap_eV": 0.63, "density_g_per_cm3": 4.99, "volume_Å3_per_atom": 46.73, "magnetic_order": "none", "formation_energy_with_spin_orbit_eV_per_atom": -0.268, "band_gap_with_spin_orbit_eV": 0.62, "least_direct_gap_with_spin_orbit_eV": 0.71, "dimensions_of_bonding": 3, "is_polar": false, "nearest_neighbours_Å": {"Zn–Pb": 2.67, "Cd–Pb": 2.82, "Cs–Cd": 3.98}, "neighbours": {"Cs": "2 Cd at 3.98 and 4.64 Å, 1 Zn at 4.01 Å, 7 Cs at 4.05 to 4.75 Å and 4 Pb (1 at 4.09, 2 at 4.13 and 1 at 4.28 Å) [1 more Zn at 4.63 Å]", "Cd": "2 Pb at 2.82 Å (180° apart), 2 Zn at 3.58 Å and 8 Cs (4 at 3.98 and 4 at 4.64 Å)", "Zn": "2 Pb at 2.67 Å (180° apart), 2 Cd at 3.58 Å and 4 Cs at 4.01 Å", "Pb": "1 Zn at 2.67 Å, 1 Cd at 2.82 Å (Zn–Pb–Cd 81°) and 8 Cs (2 at 4.09, 4 at 4.13 and 2 at 4.28 Å)"}, "lowest_mixture_of_other_formulas": [{"formula": "Cs2CdPb", "space_group": "Cmcm", "share_of_atoms": 0.5, "formation_energy_eV_per_atom": -0.286, "structure_is_by_analogy": true}, {"formula": "Cs2ZnPb", "space_group": "Cmcm", "share_of_atoms": 0.5, "formation_energy_eV_per_atom": -0.229, "structure_is_from": "OQMD"}], "energy_above_that_mixture_meV_per_atom": 2}, "notes_on_the_results": {"notes": ["With a gap as narrow as this crystal's, r²SCAN can put the wrong valley lowest, as it does in Ge.", "The formation energy is relative to bcc Cs, hcp Cd, hcp Zn and fcc Pb.", "No moments survive from a start with parallel spins.", "The band gap is direct, at Γ.", "Spin–orbit coupling changes the gap by at most a third, and on average narrows the direct gaps by under a third of the least one, so the bands are taken not to be inverted by it.", "Spin–orbit coupling narrows the gap in r²SCAN little, if at all. In our tests on such compounds of Pb, Bi or Po, that gap was typically 20 to 30% narrower than HSE06's, which may itself be too wide."]}, "run_times": {"relaxation_and_ground_state": ["The learned potential PET-MAD, first guess at the structure, which DFT may not use (8 atoms): 10 s on 4 vCPUs (Intel Xeon).", "Our DFT code, r²SCAN single point, 3 runs (8 atoms): from 11 s (36 k-points) to 20 s (128 k-points) on 4 vCPUs (Intel Xeon), summing to 47 s.", "Our DFT code, r²SCAN relaxation, 2 runs (8 atoms): 11 s (48 k-points, 6 steps) and 17 s (120 k-points, 4 steps) on 16 vCPUs (Intel Xeon).", "Our DFT code, r²SCAN single point with band energies (8 atoms, 72 k-points, bands at 125 k-points): 8 s on 16 vCPUs (AMD EPYC).", "Our DFT code, r²SCAN single point with band energies, 2 runs (8 atoms, 72 k-points): 13 s (bands at 5 k-points) and 17 s (bands at 10 k-points) on 4 vCPUs (Intel Xeon).", "Our DFT code, r²SCAN+SOC single point with band energies, 2 runs (8 atoms, 36 k-points): 7 s (bands at 10 k-points) and 13 s (with a search for the band edges over many further k-points) on 16 vCPUs (AMD EPYC).", "Together these used 21 vCPU-minutes."]}}